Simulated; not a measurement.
{"formula": "CuFeI2Cl2", "space_group": "P1", "property": "magnetic ground state among collinear orders", "method": {"name": "r²SCAN+U+rVV10 (U = 2.5 eV on Fe)", "program": "dft", "known_error": "On oxides and halides with a U in our tests, it told rightly whether a magnet has a net moment or is an antiferromagnet in 158 of 184, missed measured ordered moments by 0.3 μB on average, and gave an order to 10 of 11 that really have none. Its competing phases and elements may have used any of our builds. Put on one zero, their energies agreed within 0.13 meV per atom in nine of ten, but about one magnetic run in fifty ended in another state."}, "notes": ["The moments are spins alone, and a site's is that within a sphere whose radius is about 0.4 of its atom's shortest bond.", "A label such as I1 counts that element's sites, in the structure's order.", "The values with spin–orbit coupling rest on a further run, with no atom moved and the spins started along c. All the others leave it out.", "r²SCAN binds monovalent Cu in halides too weakly against divalent Cu and the metal, by 0.3 to 0.5 eV for each Cu atom in our tests against measurement. So it makes the real CuCl, CuBr and CuI unstable, and halides with less Cu too stable.", "In our tests on five chlorides and bromides, the gap in r²SCAN with a U was up to 1.5 eV too narrow."], "caution": "Some of these results are doubtful; see the notes after them.", "values": {"magnetic_order": "antiferromagnetic", "kind_of_order_is_decided_in_this_method": true, "net_moment_μB_per_formula_unit": 0.0, "site_moments_μB": {"Fe": [3.73, -3.73], "I1": [0.11, -0.11], "I2": [0.11, -0.11], "Cl1": [0.11, -0.11], "Cl2": [0.11, -0.11]}, "with_spin_orbit": {"sizes_of_spin_moments_μB": {"Fe": 3.72}}, "without_it_on_the_same_k_points": {"sizes_of_spin_moments_μB": {"Fe": 3.73}}, "list_of_orders": [{"order": "the ground state's order (spins opposed in none of the Fe–Fe pairs at 5.69 Å, none at 5.71 Å and all at 6.64 Å)", "energy_meV_per_magnetic_atom": -13.6}, {"order": "spins opposed in all of the Fe–Fe pairs at 5.69 Å, none at 5.71 Å and none at 6.64 Å", "energy_meV_per_magnetic_atom": -12.2}, {"order": "spins opposed in none of the Fe–Fe pairs at 5.69 Å, all at 5.71 Å and all at 6.64 Å", "energy_meV_per_magnetic_atom": -11.3}, {"order": "spins opposed in all of the Fe–Fe pairs at 5.69 Å, all at 5.71 Å and none at 6.64 Å", "energy_meV_per_magnetic_atom": -8.7}, {"order": "parallel spins", "energy_meV_per_magnetic_atom": 0}]}, "structure": {"cell": {"a": 5.715, "b": 5.692, "c": 6.639, "alpha": 113.15, "beta": 113.16, "gamma": 91.14}, "sites": [["Cu", "1a", 0, 0, 0], ["Fe", "1a", 0.2169, 0.7711, 0.5003], ["I", "1a", 0.375, 0.4012, 0.245], ["I", "1a", 0.6165, 0.1488, 0.7485], ["Cl", "1a", 0.1113, 0.6598, 0.7467], ["Cl", "1a", 0.892, 0.8826, 0.2523]], "relaxed_in": "r²SCAN+U+rVV10 (U = 2.5 eV on Fe)", "starting_structure": "a calculated one from the Open Quantum Materials Database"}, "ground_state": {"method": "r²SCAN+U+rVV10", "program": "dft", "energy_above_hull_meV_per_atom": 138}, "notes_on_the_results": {"notes": ["By their coarse meshes of k-points, the list's energies can be several meV off.", "Spins are parallel out to 5.71 Å, and opposed in all of the Fe–Fe pairs at 6.64 Å and in all at 6.84 Å. The spins form alternating (001) layers, 5.5 Å apart.", "This is the lowest state found from 13 collinear starts. The list's distances and energies, per Fe, are from rougher runs with fewer k-points, on the structure relaxed from parallel spins. With the full k-points, and relaxed only where that promised a gain, this state lies 13.5 meV per Fe below parallel spins. Relaxing this order promised next to no gain, so its structure is the one to which the parallel start relaxed. The list leaves out further states, from −7.3 up."]}}